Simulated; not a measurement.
{"formula": "KMnCl3", "space_group": "P4/mbm", "property": "phonon spectrum", "method": {"name": "harmonic phonons by finite displacements in r²SCAN+U", "program": "Our DFT code for the forces and phonopy 4.13 for the interpolation, with our own scripts for the force constants and sums", "known_error": "In our tests of r²SCAN, 11 of 136 crystals with a measured structure had an imaginary mode, and in 7 crystals whose lowest mode was at 20i to 73i cm⁻¹, VASP's lay within 9 cm⁻¹ of it."}, "notes": ["The force constants are from frozen waves at 6 distinct wavevectors, on a superlattice that is at least 10 Å across.", "The LO–TO splitting is from Born charges and ε∞ found by perturbation theory in our DFT code with PBEsol+U, on the crystal as relaxed in PBEsol+U, with a U of 3.9 eV on Mn, so the longitudinal modes and the highest frequency are less sure than the rest.", "The optical frequencies at Γ are without the shift of the longitudinal modes.", "The zone's boundary is listed only where a wave doubles the cell.", "The dispersion's lines are in the reciprocal axes of the conventional cell, and run from Γ up to the wave that doubles the primitive cell. A point with * is interpolated, which is least sure for the lowest branches, and can make a real mode imaginary. At ζ = 0 the longitudinal modes have their shift for that direction.", "A negative frequency is an imaginary one.", "The remaining notes are on the crystal's structure and ground state.", "In our tests on five chlorides and bromides, the gap in r²SCAN with a U was up to 1.5 eV too narrow.", "r²SCAN+U can choose the wrong magnetic order, or give one to a crystal that really has none."], "caution": "Some of these results are doubtful; see the notes after them.", "structure": {"cell": {"a": 6.979, "c": 5.142}, "sites": [["K", "2c", 0, 0.5, 0.5], ["Mn", "2a", 0, 0, 0], ["Cl", "2b", 0, 0, 0.5], ["Cl", "4g", 0.1939, 0.6939, 0]], "relaxed_in": "r²SCAN+U (U = 1.7 eV on Mn)", "starting_structure": "a calculated one from the Materials Cloud three-dimensional crystals database, as copied in the data set Massive Atomic Diversity"}, "values": {"has_imaginary_modes": true, "most_imaginary_frequency_cm-1": -31, "most_imaginary_at": "Z", "highest_frequency_cm-1": 288, "optical_frequencies_at_gamma_cm-1": [37, 37, 58, 78, 78, 87, 95, 95, 96, 97, 104, 104, 119, 119, 127, 130, 130, 139, 162, 165, 192, 192, 209, 221, 240, 240, 270], "highest_longitudinal_frequency_at_gamma_cm-1": 288, "frequencies_at_zone_boundary_cm-1": {"Z": [-31, -31, 44, 44, 64, 64, 76, 94, 94, 100, 100, 105, 114, 114, 115, 124, 132, 151, 151, 152, 161, 164, 172, 187, 190, 190, 238, 238, 241, 287], "A": [35, 35, 35, 35, 78, 78, 80, 80, 90, 90, 99, 99, 115, 115, 129, 129, 142, 142, 153, 153, 157, 157, 180, 180, 202, 202, 232, 232, 266, 266], "R": [38, 38, 47, 47, 64, 64, 66, 66, 96, 96, 105, 105, 135, 135, 140, 140, 143, 143, 147, 147, 161, 161, 177, 177, 181, 181, 210, 210, 284, 284], "X": [44, 44, 55, 55, 58, 58, 81, 81, 84, 84, 88, 88, 114, 114, 117, 117, 129, 129, 137, 137, 150, 150, 174, 174, 213, 213, 215, 215, 283, 283], "M": [50, 50, 56, 56, 69, 69, 73, 73, 94, 94, 94, 94, 107, 107, 111, 111, 126, 126, 128, 128, 140, 140, 206, 206, 215, 215, 235, 235, 248, 248]}, "dispersion_cm-1": {"(ζ, 0, 0)": {"ζ = 0": [0, 0, 0, 37, 49, 58, 78, 81, 87, 95, 96, 96, 97, 104, 110, 119, 119, 127, 130, 139, 162, 163, 165, 192, 195, 209, 221, 240, 270, 288], "ζ = 1/4*": [30, 30, 44, 44, 55, 61, 72, 80, 83, 91, 93, 94, 108, 113, 114, 115, 117, 129, 132, 139, 158, 162, 169, 185, 195, 211, 219, 233, 275, 287], "ζ = 1/2": [44, 44, 55, 55, 58, 58, 81, 81, 84, 84, 88, 88, 114, 114, 117, 117, 129, 129, 137, 137, 150, 150, 174, 174, 213, 213, 215, 215, 283, 283]}, "(ζ, ζ, 0)": {"ζ = 0": [0, 0, 0, 37, 49, 58, 78, 81, 87, 95, 96, 96, 97, 104, 110, 119, 119, 127, 130, 139, 162, 163, 165, 192, 195, 209, 221, 240, 270, 288], "ζ = 1/4*": [37, 41, 48, 48, 65, 70, 74, 79, 79, 88, 90, 95, 106, 113, 113, 114, 127, 128, 135, 140, 147, 149, 174, 194, 202, 212, 218, 237, 272, 275], "ζ = 1/2": [50, 50, 56, 56, 69, 69, 73, 73, 94, 94, 94, 94, 107, 107, 111, 111, 126, 126, 128, 128, 140, 140, 206, 206, 215, 215, 235, 235, 248, 248]}, "(0, 0, ζ)": {"ζ = 0": [0, 0, 0, 37, 37, 58, 78, 78, 87, 95, 95, 97, 99, 104, 104, 119, 119, 130, 130, 139, 162, 165, 178, 192, 192, 209, 240, 240, 270, 271], "ζ = 1/4*": [32, 32, 45, 45, 57, 57, 70, 78, 87, 87, 90, 102, 102, 123, 123, 130, 131, 132, 141, 141, 162, 165, 174, 182, 191, 191, 239, 239, 260, 281], "ζ = 1/2": [-31, -31, 44, 44, 64, 64, 76, 94, 94, 100, 100, 105, 114, 114, 115, 124, 132, 151, 151, 152, 161, 164, 172, 187, 190, 190, 238, 238, 241, 287]}}, "density_of_states": {"bin_width_cm-1": 20, "percent_of_modes": [0, 5, 10, 11, 10, 12, 14, 10, 7, 7, 5, 4, 0, 4, 3], "percent_imaginary": 0.3}, "mean_frequency_cm-1": null, "zero_point_energy_meV_per_atom": null, "vibrational_entropy_J_per_K_mol_atoms": null, "isochoric_heat_capacity_J_per_K_mol_atoms": null}, "ground_state": {"method": "r²SCAN+U", "program": "our DFT code", "energy_above_hull_meV_per_atom": 10, "magnetic_order": "antiferromagnetic"}, "notes_on_the_results": {"notes": ["There are imaginary modes at 1 of the 6 wavevectors that were calculated. The lowest calculated mode is 31i cm⁻¹ at Z. It has 73% of its kinetic energy on Cl and 27% on K. Cl moves furthest. So the crystal would distort at 0 K, unless zero-point motion prevents it. Heat can make such a structure stable, which harmonic phonons can't show.", "The sums over the modes don't count as values, since they need every mode to be real. With every imaginary mode, which is 0.3% of all, taken as a real one of the same size, the sums over the zone give a mean frequency of 131 cm⁻¹, a zero-point energy of 24.3 meV per atom, and at 298 K an entropy of 40.5 and a heat capacity of 24.0 J/(K·mol of atoms).", "The forces are those of its calculated antiferromagnetic order at 0 K.", "The remaining notes are on the crystal's structure and ground state.", "The crystal lies 10 meV per atom above another structure of this formula, one from the Materials Project in space group Pnma."]}, "run_times": {"this_property": ["Our DFT code, r²SCAN+U single point (20 atoms, 32 k-points, spin-polarised): 23 s on 4 vCPUs (AMD EPYC).", "Our DFT code, r²SCAN+U single point, 26 runs (spin-polarised): from 11 s (20 atoms, 32 k-points) to 29 s (40 atoms, 16 k-points) on 16 vCPUs (AMD EPYC), summing to 8.9 min.", "Our DFT code, PBEsol+U single point, 2 runs (20 atoms, spin-polarised): 13 s (36 k-points) and 26 s (96 k-points) on 4 vCPUs (AMD EPYC).", "Our DFT code, PBEsol+U relaxation (20 atoms, 36 k-points, spin-polarised, 5 steps): 10 s on 16 vCPUs (AMD EPYC).", "Our DFT code, PBEsol+U single point with band energies, 2 runs (20 atoms, 96 k-points, spin-polarised): 17 s (bands at 35 k-points) and 17 s (bands at 27 k-points) on 16 vCPUs (AMD EPYC).", "Our DFT code, PBEsol+U DFPT permittivity and Born charges with their ground state (20 atoms, 36 k-points, further k-points of its own for the field's response, spin-polarised): 31 s on 16 vCPUs (AMD EPYC).", "phonopy, phonon spectrum and thermal properties from given force constants (10 atoms): 2 s on 4 vCPUs (AMD EPYC).", "phonopy, phonon density of states from given force constants (10 atoms): 2 s on 4 vCPUs (AMD EPYC).", "phonopy, phonon dispersion from given force constants (10 atoms): 2 s on 4 vCPUs (AMD EPYC).", "Together these used 2.8 vCPU-hours."]}}